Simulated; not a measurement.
{"formula": "GeTe", "space_group": "R3m", "property": "point defect", "of": {"defect": "S on Te's site"}, "method": {"name": "HSE06 supercell at one k-point, with the atoms relaxed from where r²SCAN+rVV10 left them after a search in PBEsol, and corrected for its size, with r²SCAN+rVV10's changes of energy in a larger supercell of 100 atoms", "program": "VASP 6.6.1, with our DFT code for the band gap and the permittivities, and pydefect 0.10.1 for the correction", "known_error": "This sort of defect wasn't checked systematically, but donors' levels deeper than 0.1 eV were 0.3 eV from measured ones on average, and anion vacancies' 0.5 eV; those tests had no larger supercell and no relaxation in the hybrid. This method failed a later check on impurities in Ge, which was that check's only host with a gap under 1 eV. It missed 9 of 19 measured levels, and we allowed at most a fifth. With each missed one put at a band edge, it was off by 31% of the gap on average, and a guess of mid-gap by 24%. That leaves out 11 more, which it hadn't settled or hadn't been run for."}, "notes": ["Charges from +2 to −2 were calculated, in a supercell of 50 atoms whose images lie 10.8 Å apart. There, at one mean-value k-point, away from Γ, VASP relaxed 24 defect structures with PBEsol, and then, with r²SCAN+rVV10, the best at each charge that the defect held. A relaxation stops, often at its first step in the second functional, once it is predicted to gain under 4 meV more in the first or 8 meV in the second, and that gain is counted. One that runs out of steps may have up to 50 meV left. The size correction (after Kumagai and Oba) uses a static permittivity of 39 to 104 by axis.", "An electron that might trap itself beside it wasn't sought. Only the nearest neighbours are listed, so longer bonds may be left out.", "The remaining notes are on the crystal's structure and ground state.", "A real form can lie above another if it is made at high pressure or temperature. DFT can also misrank two forms, as r²SCAN puts rutile above anatase, and hcp Co above bcc.", "Without spin–orbit coupling, a narrow gap in r²SCAN+rVV10 of a compound of Sb, Te, Hg or Tl can be too wide as well as too narrow."], "caution": "The crystal's structure or ground state is in some doubt; see the notes after the results.", "values": {"host_band_gap_eV": 0.73, "stable_charges": [0], "transition_levels": []}, "structure": {"cell": {"a": 4.172, "c": 10.81}, "sites": [["Ge", "3a", 0, 0, 0], ["Te", "3a", 0, 0, 0.4677]], "relaxed_in": "r²SCAN+rVV10", "starting_structure": "a calculated one from the Materials Project"}, "ground_state": {"method": "r²SCAN+rVV10", "program": "our DFT code", "energy_above_hull_meV_per_atom": 24, "magnetic_order": "none"}, "notes_on_the_results": {"notes": ["VASP then relaxed the perfect cell and three of the defect's structures in HSE06, on the same lattice but without dispersion forces. The perfect cell's atoms moved by up to 0.01 Å, which gained 0.02 eV, and the defect's structures were given the same moves beforehand. The valence-band top is the perfect cell's highest level, moved by r²SCAN's step from its k-point to the true top, and the gap of 0.7 eV is HSE06's by our DFT code. These values leave out spin–orbit coupling, which narrows the ground state's gap by 0.08 eV.", "With r²SCAN+rVV10, VASP also relaxed the states that are stable or nearly so in a larger supercell, of 100 atoms whose images lie 14.0 Å apart, and corrected them likewise. That changed their energies by −0.14 eV at 0 and −0.02 eV at −1. HSE06 wasn't run in that cell, and its energies at those charges are given the same changes.", "The defect is neutral at every Fermi level, with no level found in the gap. No positive state was found to be stable in the gap. No negative state was found to be stable in the gap (though the crossing (0/−1) lies only 0.42 eV inside the conduction band).", "Counting from the valence-band top, the study from r²SCAN+rVV10's energies, in the same gap, has no level in the gap.", "At a charge of 0, it has 3 Ge at 2.48 to 2.52 Å, where Te had 6 Ge at 2.80 to 3.24 Å (of which 3 Ge are now 3.44 to 3.47 Å away), and lies 0.3 Å off the site.", "At a charge of −2 it can rearrange, but the best such structure that was found misses being stable by 0.65 eV where it comes nearest: it has 5 Ge at 2.46 to 3.26 Å, where Te had 6 Ge at 2.80 to 3.24 Å (of which 1 Ge is now 3.29 Å away), and lies 0.4 Å off the site.", "The defect's own relaxation in HSE06 gained 0.00 eV at 0, 0.01 eV at −1 and 0.03 eV at −2.", "The functionals r²SCAN+rVV10, HSE06 and DD-RSH-CAM agree that this defect stays neutral, with no donor or acceptor level. These results aren't independent: each hybrid starts from r²SCAN+rVV10's structures and spins and tries no other charge, and r²SCAN+rVV10 takes HSE06's band edges.", "The remaining notes are on the crystal's structure and ground state.", "The crystal lies 24 meV per atom above another structure of this formula, one from Alexandria in space group R-3m, whose strongest bonds, judged by their lengths, form layers."]}, "run_times": {"this_property": ["Our DFT code, r²SCAN single point, 2 runs (2 atoms): 4 s (9×9×9 k-mesh) and 7 s (196 k-points) on 4 vCPUs (Intel Xeon).", "Our DFT code, r²SCAN single point with band energies, 4 runs (2 atoms): from 4 s (432 k-points, bands at 45 k-points) to 12 s (432 k-points, bands at 249 k-points) on 4 vCPUs, summing to 24 s.", "Our DFT code, HSE06 single point with band energies (2 atoms, 7×7×7 k-mesh, bands at 8 k-points): 24 s on 16 vCPUs (AMD EPYC).", "Our DFT code, r²SCAN DFPT Γ-point phonons, permittivity and Born charges with their ground state (2 atoms, 9×9×9 k-mesh, 18×18×18 k-mesh for the density and further k-points of its own for the field's response): 2.0 min on 4 vCPUs (AMD EPYC).", "pydefect, finite-size charge corrections, 26 runs: 2 to 3 s each on 4 vCPUs (AMD EPYC), summing to 62 s.", "Its runs, timed or not, include those on the perfect crystal, and the semilocal search for the defect's structures."]}}